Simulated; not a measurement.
{"formula": "Ca4IrIn", "space_group": "P-1", "property": "electric field gradients and quadrupole couplings", "method": {"name": "r²SCAN", "program": "dft", "known_error": "These runs use's own PAW data, which differ from the ground state's."}, "notes": ["The gradients are for atoms at rest. Vzz is the tensor's principal value of largest size. A coupling is the size of eQVzz/h, for the isotope's tabulated quadrupole moment Q (Stone, IAEA, INDC(NDS)-0833, 2021). A site's number counts its element's sites in the structure's order.", "Spin–orbit coupling is left out, which can move the gradients at and beside Ir and In. In our tests it moved some heavy elements' by next to nothing, and Bi's in Bi₂Se₃ by over half."], "caution": "Some of these results are doubtful; see the notes after them.", "structure": {"cell": {"a": 6.08, "b": 7.997, "c": 8.482, "alpha": 113.41, "beta": 102.84, "gamma": 98.42}, "sites": [["Ca", "2i", 0.0415, 0.2761, 0.4617], ["Ca", "2i", 0.1406, 0.2003, 0.8377], ["Ca", "2i", 0.362, 0.6243, 0.2712], ["Ca", "2i", 0.4236, 0.0737, 0.218], ["Ir", "2i", 0.285, 0.0023, 0.4986], ["In", "2i", 0.2244, 0.6446, 0.8741]], "relaxed_in": "r²SCAN", "starting_structure": "a guess, made by putting other elements into another crystal's structure, and relaxing or resizing it with learned potentials"}, "values": {"sites": {"Ca1": {"Vzz_1e21_V_per_m2": -2.07, "asymmetry": 0.78, "isotope": "43Ca", "quadrupole_coupling_size_MHz": 2.04, "highest_NQR_line_MHz": 0.409}, "Ca2": {"Vzz_1e21_V_per_m2": 1.91, "asymmetry": 0.64, "isotope": "43Ca", "quadrupole_coupling_size_MHz": 1.88, "highest_NQR_line_MHz": 0.386}, "Ca3": {"Vzz_1e21_V_per_m2": -1.31, "asymmetry": 0.74, "isotope": "43Ca", "quadrupole_coupling_size_MHz": 1.29, "highest_NQR_line_MHz": 0.261}, "Ca4": {"Vzz_1e21_V_per_m2": 2.54, "asymmetry": 0.78, "isotope": "43Ca", "quadrupole_coupling_size_MHz": 2.5, "highest_NQR_line_MHz": 0.502}, "Ir": {"Vzz_1e21_V_per_m2": -27.0, "asymmetry": 0.09, "Vzz_axis": "along a (towards a neighbouring Ir)", "isotope": "191Ir", "quadrupole_coupling_size_MHz": 532, "highest_NQR_line_MHz": 267}, "In": {"Vzz_1e21_V_per_m2": -6.97, "asymmetry": 0.57, "isotope": "115In", "quadrupole_coupling_size_MHz": 130, "highest_NQR_line_MHz": 21.1}}}, "ground_state": {"method": "r²SCAN", "program": "dft", "energy_above_hull_meV_per_atom": 0, "magnetic_order": "none"}, "notes_on_the_results": {"notes": ["By Löwdin's projections in the DFT code, Ir's d orbitals hold 8.31 electrons, and dxy + dx²−y² − (dxz + dyz)/2 − dz² is +0.18, with z along the axis of Vzz. These counts move charge from anions to cations, so they compare only between sites with like neighbours, and to about 0.03 electron. A positive imbalance makes Vzz more positive, but uneven p orbitals, which aren't counted, often outweigh it.", "The gradient at Ir is less sure than the known error says.", "At Ca1, Ca2, Ca3, Ca4 and In, a coarser mesh of k-points may change the gradient by up to a quarter, or by 0.04 × 10²¹ V/m² where it is small.", "The remaining notes are on the crystal's structure and ground state.", "Learned potentials relaxed some other structures of this formula and put them higher, and DFT didn't calculate them, so one may still be lower."]}, "run_times": {"this_property": ["r²SCAN single point with electric field gradients (12 atoms, 588 k-points): 49 s on 16 vCPUs (Intel Xeon).", "r²SCAN single point with electric field gradients on a coarser k-mesh as a check (12 atoms, 288 k-points): 2.7 min on 4 vCPUs (Intel Xeon).", "r²SCAN single point (12 atoms, 288 k-points): 37 s on 16 vCPUs (AMD EPYC).", "Together these used 34 vCPU-minutes."]}}